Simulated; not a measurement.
{"formula": "Cs2GeH4", "space_group": "P2_1/m", "property": "Bader charges", "method": {"name": "r²SCAN+rVV10, with Bader's analysis of the density", "program": "our DFT code", "known_error": "In our tests on over 100 crystals, our DFT code's and VASP's mean charges of an element differed by 0.01 e in the median, and by about 0.3 e at most, in perchlorates, where our DFT code's match a calculation with all the electrons."}, "notes": ["Sites are numbered by element in the order of the structure's list, and are given only where an element's atoms differ by 0.05 e or more.", "A Bader charge is not an oxidation state: in a salt it's usually smaller, and in an alloy it also counts how the atoms share the space.", "Our own script averages the atoms' charges, and gives any maximum of the density on a bond between two like atoms of a non-metal or metalloid to those atoms.", "The remaining notes are on the crystal's structure and ground state.", "The gap in r²SCAN+rVV10 is typically 20 to 30% too narrow, by our tests."], "structure": {"cell": {"a": 7.68, "b": 4.976, "c": 10.698, "beta": 106.63}, "sites": [["Cs", "2e", 0.2006, 0.25, 0.4021], ["Cs", "2e", 0.7399, 0.25, 0.9562], ["Ge", "2e", 0.656, 0.25, 0.2949], ["H", "2e", 0.1084, 0.25, 0.1283], ["H", "2e", 0.6215, 0.25, 0.4364], ["H", "4f", 0.1951, 0.5197, 0.6631]], "relaxed_in": "r²SCAN+rVV10", "starting_structure": "a calculated one from the Alexandria database"}, "values": {"mean_charges_e": {"Cs": 0.79, "Ge": 0.51, "H": -0.52}, "charges_of_unlike_sites_e": {"H1": -0.75, "H2": -0.47, "H3": -0.43}, "mean_basin_volumes_Å3": {"Cs": 42.8, "Ge": 32.4, "H": 14.7}}, "ground_state": {"method": "r²SCAN+rVV10", "program": "our DFT code", "energy_above_hull_meV_per_atom": 74, "magnetic_order": "none"}, "notes_on_the_results": {"notes": ["The basins leave out 10% of the cell, where the density is under 0.001 electrons per bohr³."]}, "run_times": {"this_property": ["Our DFT code, r²SCAN+rVV10 single point with Bader charges (14 atoms, 96 k-points): 15 s on 16 vCPUs (Intel Xeon)."]}}